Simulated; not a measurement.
{"series": "On bare monoclinic ZrO₂(-111), one Zr atom takes one tfac after another", "what_changes": "their number", "about": "These values are gathered from the members' own records, and the series may have further members that aren't given here. A pair of members is compared in the methods that have both. The methods disagree on it if two put it in opposite orders, each by more than any stated margin, and it's otherwise too close to tell if one is within that margin. Signs are counted likewise. A percentage is null where the mean size is within the margin. Agreement between methods doesn't show that they're right.", "quantities": [{"quantity": "the energy to take up the last ligand from its acid, in eV", "methods_and_checks": ["A model of a step in thermal atomic layer etching. Materials and reagents are varied systematically, so this pair needn't be a known or workable etch. Each value is the energy of its equation's right side less the left, so a large positive one is a very unfavourable step. What isn't in square brackets is a gas. Each gas is the one written molecule, though some would condense or form dimers, as those of Al and Ga do strongly. Plane-wave PAW DFT, with no zero-point terms. Learned potentials proposed the structures, r²SCAN+rVV10 converged them, and any other method is a single point on those. RPBE has no dispersion term, so can put a state that dispersion binds, as it does a large adsorbed molecule, far too high. This sort missed our check against whether acetylacetone etches oxide powders continuously, a little or not at all, which tests only an order. Over 9 cases, the energy of an atom's whole removal from one flat face in r²SCAN+rVV10 put 7 of 20 like pairs (35%) in the measured order, where the mark was 75% and chance gives 50%. So these energies alone don't tell which oxides an acid etches. No other acid was tested. Split afterwards, 4 of 6 pairs of one valence were right, but only 3 of the other 14. The likely reason is that these energies lack the entropy of the gas that is used up, and so favour a metal that takes more ligands. With two or more ligands on the atom, one search alone can miss a far lower form. "], "members": [{"member": "1", "note": "[surface] + Htfac → [Zr with 1 tfac, 1 H]. tfac is trifluoroacetylacetonate.", "r²SCAN+rVV10": -2.8, "HSE06-D3(BJ)": -2.75, "rev-vdW-DF2": -2.34, "RPBE": -0.86, "ωB97M-V": -2.99}, {"member": "2", "note": "[Zr with 1 tfac, 1 H] + Htfac → [Zr with 2 tfac, 2 H]. With 2 tfac, 1 of the surface's own O has changed site. That state's energy includes this, on which the methods can differ much. tfac is trifluoroacetylacetonate. By a learned potential, the surface with 2 tfac on its Zr atom and 2 H on its O atoms is metastable by about 0.4 eV.", "r²SCAN+rVV10": -2.25, "HSE06-D3(BJ)": -2.27, "rev-vdW-DF2": -1.88, "RPBE": -0.19, "ωB97M-V": -2.41}, {"member": "3", "note": "[Zr with 2 tfac, 2 H] + Htfac → [Zr with 3 tfac, 3 H]. With 2 tfac, 1 of the surface's own O has changed site. That state's energy includes this, on which the methods can differ much. With 3 tfac, 1 proton lies under the surface, and no way there was calculated. So that state's energy isn't that of binding on top. tfac is trifluoroacetylacetonate. By a learned potential, the surface with 3 tfac on its Zr atom and 3 H on its O atoms is metastable by about 2.1 eV. Its own record lists a doubt.", "r²SCAN+rVV10": -0.65, "HSE06-D3(BJ)": -0.38, "rev-vdW-DF2": -0.37, "RPBE": 1.06, "ωB97M-V": -0.67}, {"member": "4", "note": "[Zr with 3 tfac, 3 H] + Htfac → [Zr with 4 tfac, 4 H]. With 3 tfac, 1 proton lies under the surface, and no way there was calculated. So that state's energy isn't that of binding on top. With 4 tfac, 1 proton lies under the surface, and no way there was calculated. So that state's energy isn't that of binding on top. With 4 tfac, the Zr atom has moved 4.2 Å from its site, and is already partly removed. tfac is trifluoroacetylacetonate. By a learned potential, the surface with 3 tfac on its Zr atom and 3 H on its O atoms is metastable by about 2.1 eV. Its own record lists a doubt.", "r²SCAN+rVV10": -1.37, "HSE06-D3(BJ)": -1.37, "rev-vdW-DF2": -1.21, "ωB97M-V": -1.57}]}]}